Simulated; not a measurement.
{"formula": "CaCu2O4", "space_group": "I4_1/a", "property": "vacancy", "of": {"defect": "Ca vacancy", "charge": 0}, "method": {"name": "r²SCAN supercell, relaxed in a fixed cell", "program": "dft", "known_error": "In 25 pure metals the vacancy's energy was 0.3 eV from the measured one on average and up to 1.1 eV off, and five vacancies other than O's in compounds with a gap were 0.2 to 1.1 eV too low; no alloy or metallic compound was checked, and of magnetic compounds only two oxides, whose O vacancies were 0.3 and 0.9 eV too high."}, "notes": ["It is in a supercell of 84 atoms that repeats every 10.2 Å.", "In the compound the chemical potential of Ca is at most its element's, and wherever it is lower, the vacancy costs less by as much.", "Only the neutral defect was calculated, though in a crystal with a gap a charged one may cost less.", "The remaining notes are on the crystal's structure and ground state.", "In our tests on oxides and fluorides of Cu or Ag that is beyond divalent, the gap in r²SCAN was typically 45 to 65% narrower than HSE06's, which may itself be too wide."], "caution": "Some of these results are doubtful; see the notes after them.", "values": {"formation_energy_with_its_atom_put_in_its_element_eV": 10.8, "the_same_with_no_atom_moved_eV": 11.15, "element_as": "fcc Ca (space group Fm-3m)", "change_of_net_moment_muB": 2.0}, "structure": {"origin_choice": 2, "cell": {"a": 5.706, "c": 9.391}, "sites": [["Ca", "4a", 0, 0.25, 0.125], ["Cu", "8d", 0, 0, 0.5], ["O", "16f", 0.1423, 0.0246, 0.3257]], "relaxed_in": "r²SCAN", "starting_structure": "a calculated one from the Materials Project"}, "ground_state": {"method": "r²SCAN", "program": "dft", "energy_above_hull_meV_per_atom": 0, "magnetic_order": "none"}, "notes_on_the_results": {"notes": ["Relaxing moves the nearest atoms: 8 O by 0.05 to 0.22 Å outwards.", "The crystal's gap in r²SCAN is 0.97 eV, and the vacancy leaves 1.2 electrons in it, about 0.2 eV above the valence band, and 2.0 empty states in it, about 0.3 eV above the valence band. Further filled levels lie up to about 0.2 eV above the valence band.", "Many real oxides, nitrides and halides trap a hole on one or two anions beside a cation's vacancy, and a functional without exact exchange tends to spread it. So such a vacancy's empty levels may lie much deeper in the gap, and nothing here shows that it is a shallow acceptor.", "A learned potential (PET-OMat) gave DFT its first guess, and found no other low minimum by pushing the atoms around this vacancy. Four further starting structures for DFT had a new bond between two of the vacancy's anions. Those gave no clearly lower form. Also relaxed: the same site from a starting structure with bonded anions, 0.51 eV higher (its largest move is O's 1.08 Å and its shortest new contact is O–O at 1.37 Å); the same site from a starting structure with bonded anions, 0.98 eV higher (its largest move is O's 1.55 Å and its shortest new contact is O–O at 1.39 Å); the same site from a starting structure with bonded anions, 1.36 eV higher (its largest move is O's 0.86 Å and its shortest new contact is O–O at 1.39 Å); the same site from a starting structure with bonded anions, 1.93 eV higher.", "The remaining notes are on the crystal's structure and ground state.", "Learned potentials relaxed some other structures of this formula and put them higher, and DFT didn't calculate them, so one may still be lower."]}, "run_times": {"this_property": ["The learned potential PET-OMat, relaxations of a supercell with a vacancy (83 atoms, 1 defect position): 74 s on 16 vCPUs (AMD EPYC).", "r²SCAN relaxation in a fixed cell, 7 runs (12 k-points): from 45 s (83 atoms, 4 steps) to 2.3 min (83 atoms, 11 steps) on 16 vCPUs (AMD EPYC), summing to 9.6 min.", "r²SCAN single point, 14 runs (83 atoms, spin-polarised): from 79 s (12 k-points) to 5.9 min (48 k-points) on 16 vCPUs, summing to 31 min.", "r²SCAN single point, 2 runs (14 atoms): 18 s (72 k-points) and 32 s (288 k-points) on 4 vCPUs (AMD EPYC).", "Together these used 11 vCPU-hours.", "Its runs, timed or not, include those on the perfect crystal, but not any shared ones behind its element's energy."]}}